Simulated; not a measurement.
{"formula": "Tl2Te3", "space_group": "Cc", "property": "relaxed structure and ground state", "method": {"name": "PBE", "program": "dft", "in_general": "The crystal is relaxed with density functional theory in a plane-wave PAW code, using PBE, a GGA functional, with spin. DFT starts from a learned potential's guess (PET-MAD or PET-OMat) where that lies near the starting structure, and from the starting structure too where the guess goes far. A few collinear magnetic orders are tried wherever a moment survives, and the relaxation keeps the starting symmetry unless such an order lowers it. All this is at 0 K, for perfectly ordered crystals, without zero-point energy, spin–orbit coupling, a Hubbard U or long-range dispersion forces.", "caveats": ["Spin–orbit coupling, which is left out, may narrow or close this gap. In our tests on 202 insulators with thallium, pooled over methods from PBE and r²SCAN to hybrids and G₀W₀, it took 0.15 eV off the gap in the median, and up to 1.0."]}, "structure": {"cell": {"a": 12.141, "b": 6.887, "c": 10.405, "beta": 120.99}, "sites": [["Tl", "4a", 0, -0.0095, 0], ["Tl", "4a", 0.0776, 0.424, 0.7597], ["Te", "4a", 0.2754, 0.2342, 0.5295], ["Te", "4a", 0.2925, 0.3553, 0.146], ["Te", "4a", 0.3235, 0.0414, 0.7984]], "relaxed_in": "PBE", "starting_structure": "a calculated one from the Materials Project", "before_relaxation": {"space_group": "Cc", "cell": {"a": 12.097, "b": 6.817, "c": 10.457, "beta": 122.33}, "sites": [["Tl", "4a", 0, 0.005, 0], ["Tl", "4a", 0.0784, 0.4161, 0.7489], ["Te", "4a", 0.2714, 0.2302, 0.5261], ["Te", "4a", 0.2907, 0.3603, 0.1401], ["Te", "4a", 0.3293, 0.0441, 0.7971]]}}, "values": {"volume_Å3_per_atom": 37.29, "density_g_per_cm3": 7.05, "formation_energy_eV_per_atom": -0.167, "band_gap_eV": 0.49, "least_direct_gap_eV": 0.64, "magnetic_order": "none"}, "notes_on_the_results": {"notes": ["Relaxed Tl₂Te₃: space group Cc, 10 atoms in the primitive cell, 37.29 Å³ per atom, 7.05 g/cm³", "Neighbours: Tl1 has 7 Te at 3.39 to 3.96 Å and 1 Tl at 3.70 Å [1 more Te at 4.33 Å]. Tl2 has 7 Te at 3.41 to 3.84 Å and 1 Tl at 3.70 Å [1 more Te at 4.17 Å]. Te1 has 3 Te (1 at 2.87, 1 at 3.04 and 1 at 3.34 Å) and 4 Tl at 3.46 to 3.84 Å. Te2 has 2 Te at 3.04 and 3.08 Å and 6 Tl at 3.39 to 3.96 Å. Te3 has 3 Te (1 at 2.87, 1 at 3.08 and 1 at 3.34 Å) and 4 Tl at 3.41 to 3.84 Å.", "DFT ends in this structure both from the starting structure and from a learned potential's guess.", "Formation energy: −0.167 eV per atom, from hcp Tl (space group P6_3/mmc) and trigonal Te (space group P3_121).", "Magnetism: no moments survive from a start with parallel spins.", "Band gap (PBE): 0.49 eV, indirect, from a point near k = (1.02, 0, −0.33) to a point near k = (0, 0.44, 0). The least direct gap is 0.64 eV, at a point near k = (0, 0.54, 0). Spin–orbit coupling, which is left out, may narrow or close this gap. In our tests on 202 insulators with thallium, pooled over methods from PBE and r²SCAN to hybrids and G₀W₀, it took 0.15 eV off the gap in the median, and up to 1.0. Here k is in the reciprocal axes of the conventional cell."]}, "run_times": {"this_calculation": ["PBE single point, 2 runs (10 atoms, spin-polarised): 13 s (36 k-points) and 14 s (30 k-points) on 4 vCPUs (AMD EPYC).", "PBE relaxation, 3 runs (10 atoms): from 13 s (30 k-points, 6 steps) to 62 s (63 k-points, 12 steps) on 4 vCPUs (AMD EPYC), summing to 99 s.", "PBE relaxation (10 atoms, 108 k-points, 2 steps): 18 s on 16 vCPUs (Intel Xeon).", "PBE single point with band energies (10 atoms, 60 k-points, bands at 115 k-points): 20 s on 16 vCPUs (AMD EPYC).", "PBE single point with band energies, 2 runs (10 atoms, 60 k-points): 16 s (bands at 41 k-points) and 19 s (bands at 47 k-points) on 4 vCPUs (AMD EPYC).", "Together these used 21 vCPU-minutes."]}}